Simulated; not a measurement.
{"material": "Fm-3m Pd(111) on P6₃/mmc NiAs(10-10)", "family": "joints between two conductors", "design": {"substrate": "NiAs", "film": "Pd", "fit": 1}, "method": "One abrupt interface between two stoichiometric slabs in vacuum, at 0 K, with the film strained to the substrate. Indices are on the axes of each space group's standard setting. Each crystal was relaxed beforehand in r²SCAN+rVV10 in VASP. The learned potential PET-MAD ranked its faces and endings, and with D3 chose the arrangement, and but for magnetic metals and some other magnets set the film's thinning and inner displacements and each slab's far face, which DFT holds as they are. r²SCAN+rVV10 in our DFT code (PAW, 480 eV, dipole correction) relaxed up to 6 Å on each side of the interface, and the same atoms of each slab alone, for up to three pairs of endings. The values are those of the pair with the highest work of separation less the cost of its two cuts, which is the potential's less what the bare slabs gain in DFT.", "check_against_measurements": {"summary": "The works were compared with published values for 30 pairs. The 6 pairs of solid elements, whose values rest on estimated surface energies, were 0.27 J/m² off (root mean square), but the 24 of a metal on a carbide, nitride or boride, mostly measured as liquid drops and then raised by 28% (the median by which the solid metals' calculated surface energies exceed their liquids' measured surface tensions), were 1.3 J/m² too high on average, and their differences hardly beat predicting none (1.15 against 1.26 J/m²). The work functions of 41 faces, nearly all of elements, were 0.31 eV off, and 0.11 eV too low on average. Works between other compounds, and the distance, are unchecked. About a fifth of the library was added after this comparison: most of its magnets, ordered alloys and semimetals, every crystal of over 24 atoms, and those with Pr, Nd or a noble gas.", "properties": {"work of separation": {"bar": "missed, with an error in a change of 1.18 J/m², against a bar of 0.45 and 1.44 for predicting no change", "least_change_taken_as_resolved": "1.45 J/m²"}, "contact potential": {"bar": "missed, with an error in a change of 0.41 eV, against a bar of 0.30 and 0.82 for predicting no change", "least_change_taken_as_resolved": "0.45 eV"}}}, "warnings": ["Nothing tests how far the two crystals would react in time, or whether this interface could be grown. Other faces, endings or oxygen contents can give very different values."], "substrate": {"formula": "NiAs", "space_group": "P6_3/mmc", "lattice_lengths_A": [3.593, 3.593, 4.999], "face": "(10-10)", "cells_in_the_ending": 1, "outer_planes_before_relaxing": "As, Ni₂ at 1.0 Å, As at 2.1 Å", "on_the_relaxed_bare_face": "each element's outermost atom lies at a depth of 0.0 Å for As and 1.1 Å for Ni", "bare_work_function_eV": 5.09}, "film": {"formula": "Pd", "space_group": "Fm-3m", "lattice_lengths_A": [3.897, 3.897, 3.897], "face": "(111)", "cells_in_the_ending": 1, "outer_planes_before_relaxing": "Pd, Pd at 2.3 Å", "note": "The lattice lengths are the unstrained crystal's, and the bare levels the strained film's.", "bare_work_function_eV": 5.33}, "fit": "11 cells of Pd(111) on 4 of NiAs(10-10), with [2-31] along [1-210], in 71.9 Å² and 130 atoms; the film is strained by +2.5% and −3.1% in the plane and +0.5% along its normal", "values": {"work_of_separation_J_per_m2": 2.99, "shortest_distance_across_A": 2.29, "contact_potential_eV": 0.24}, "standard_errors": {}, "definitions": {"work_of_separation_J_per_m2": "The energy to part the interface into two relaxed slabs, with the film still strained.", "shortest_distance_across_A": "The shortest distance between an atom of the substrate and one of the film.", "contact_potential_eV": "The film's work function less the substrate's, on the bare faces that join."}, "search": ["the learned potential PET-MAD, with D3's dispersion, relaxed 32 placings, and has a work of separation of 3.22 J/m² for this one", "NiAs ends, before relaxing and in one cell of its face, in As, Ni₂ at 1.0 Å, As at 2.1 Å"], "other_endings": [], "bonding": "shortest distance across 2.29 Å (Pd–As, the film's atom first); contacts within 1.17 times their covalent radii and 0.7 Å of both atoms' shortest: Pd–As 18.1 per nm² at 2.29–2.98 Å, Pd–Ni 11.1 per nm² at 2.72–3.01 Å", "structure": {"cell_A": [[7.187, 0.0, 0.0], [0.0, 9.998, 0.0], [0.0, 0.0, 38.4]], "symbols": "As Ni Ni As As Ni Ni As As Ni Ni As As Ni Ni As As Ni Ni As As Ni Ni As As Ni Ni As As Ni Ni As As Ni Ni As As Ni Ni As As Ni Ni As As Ni Ni As As Ni Ni As As Ni Ni As As Ni Ni As As Ni Ni As Pd Pd Pd Pd Pd Pd Pd Pd Pd Pd Pd Pd Pd Pd Pd Pd Pd Pd Pd Pd Pd Pd Pd Pd Pd Pd Pd Pd Pd Pd Pd Pd Pd Pd Pd Pd Pd Pd Pd Pd Pd Pd Pd Pd Pd Pd Pd Pd Pd Pd Pd Pd Pd Pd Pd Pd Pd Pd Pd Pd Pd Pd Pd Pd Pd Pd", "substrate_atoms": 64, "positions_from_the_learned_potential_A": [[7.19, 1.25, 7.15], [1.79, 0.04, 8.2], [1.8, 2.46, 8.2], [3.59, 3.75, 9.0], [1.8, 1.25, 10.19], [3.59, 9.99, 11.16], [3.59, 2.51, 11.16], [1.8, 3.75, 12.19], [0.0, 1.25, 13.22], [1.79, 0.01, 14.26], [1.77, 2.49, 14.26], [3.58, 3.69, 15.23], [1.77, 1.19, 16.37], [7.12, 9.97, 17.35], [0.06, 2.53, 17.38], [1.8, 4.11, 18.23], [7.19, 6.25, 7.15], [1.79, 5.04, 8.2], [1.8, 7.46, 8.2], [3.59, 8.75, 9.0], [1.8, 6.25, 10.19], [3.59, 4.99, 11.16], [3.59, 7.51, 11.16], [1.8, 8.75, 12.19], [0.0, 6.25, 13.22], [1.79, 4.99, 14.23], [1.81, 7.51, 14.24], [3.61, 8.81, 15.25], [1.79, 6.22, 16.26], [7.06, 5.01, 17.31], [0.11, 7.48, 17.29], [1.9, 8.79, 18.24], [3.59, 1.25, 7.15], [5.39, 0.04, 8.2], [5.39, 2.46, 8.2], [7.19, 3.75, 9.0], [5.39, 1.25, 10.19], [7.19, 9.99, 11.16], [0.0, 2.51, 11.16], [5.39, 3.75, 12.19], [3.59, 1.25, 13.22], [5.41, 0.01, 14.26], [5.4, 2.49, 14.26], [7.18, 3.73, 15.3], [5.4, 1.31, 16.37], [3.7, 0.01, 17.33], [3.45, 2.5, 17.3], [5.25, 3.68, 18.21], [3.59, 6.25, 7.15], [5.39, 5.04, 8.2], [5.39, 7.46, 8.2], [7.19, 8.75, 9.0], [5.39, 6.25, 10.19], [7.19, 4.99, 11.16], [0.0, 7.51, 11.16], [5.39, 8.75, 12.19], [3.59, 6.25, 13.22], [5.39, 4.99, 14.24], [5.4, 7.51, 14.22], [0.0, 8.77, 15.28], [5.41, 6.3, 16.26], [3.64, 5.0, 17.14], [3.57, 7.5, 17.19], [5.42, 8.46, 18.23], [1.27, 9.84, 31.25], [2.29, 8.67, 28.99], [3.31, 7.49, 26.77], [1.08, 9.93, 24.54], [2.12, 8.75, 22.26], [0.43, 8.51, 20.04], [3.23, 1.66, 31.25], [4.25, 0.49, 28.99], [5.27, 9.31, 26.77], [3.02, 1.78, 24.56], [4.02, 0.63, 22.34], [2.49, 0.34, 19.97], [5.84, 0.75, 31.25], [6.86, 9.58, 28.99], [0.7, 8.4, 26.77], [5.64, 0.86, 24.54], [6.68, 9.68, 22.32], [5.05, 9.55, 20.2], [2.57, 4.39, 31.25], [3.59, 3.22, 28.99], [4.62, 2.04, 26.77], [2.39, 4.5, 24.54], [3.44, 3.33, 22.31], [1.89, 2.93, 20.19], [5.19, 3.48, 31.25], [6.21, 2.31, 28.99], [0.05, 1.13, 26.77], [5.0, 3.59, 24.52], [6.05, 2.37, 22.25], [4.48, 2.14, 19.93], [0.61, 2.57, 31.25], [1.63, 1.4, 28.99], [2.66, 0.22, 26.77], [0.41, 2.68, 24.54], [1.43, 1.46, 22.32], [7.08, 1.23, 19.82], [1.92, 7.11, 31.25], [2.94, 5.94, 28.99], [3.97, 4.76, 26.77], [1.73, 7.21, 24.51], [2.76, 6.03, 22.21], [1.19, 5.82, 19.87], [4.53, 6.21, 31.25], [5.55, 5.03, 28.99], [6.58, 3.86, 26.77], [4.34, 6.31, 24.51], [5.37, 5.15, 22.24], [3.8, 4.87, 19.89], [7.15, 5.3, 31.25], [0.98, 4.13, 28.99], [2.01, 2.95, 26.77], [6.95, 5.41, 24.53], [0.81, 4.23, 22.33], [6.54, 3.96, 20.11], [3.88, 8.93, 31.25], [4.9, 7.76, 28.99], [5.93, 6.58, 26.77], [3.69, 9.03, 24.53], [4.72, 7.83, 22.27], [3.18, 7.57, 19.92], [6.49, 8.02, 31.25], [0.33, 6.85, 28.99], [1.35, 5.67, 26.77], [6.3, 8.12, 24.53], [0.14, 6.93, 22.24], [5.76, 6.65, 19.85]], "relaxed_positions_A": [[7.19, 1.25, 7.15], [1.79, 0.04, 8.2], [1.8, 2.46, 8.2], [3.59, 3.75, 9.0], [1.8, 1.25, 10.19], [3.59, 9.99, 11.16], [3.59, 2.51, 11.16], [1.8, 3.75, 12.19], [0.0, 1.25, 13.22], [1.8, 0.01, 14.26], [1.78, 2.49, 14.26], [3.58, 3.72, 15.25], [1.77, 1.2, 16.38], [7.13, 9.97, 17.35], [0.04, 2.53, 17.36], [1.8, 4.06, 18.26], [7.19, 6.25, 7.15], [1.79, 5.04, 8.2], [1.8, 7.46, 8.2], [3.59, 8.75, 9.0], [1.8, 6.25, 10.19], [3.59, 4.99, 11.16], [3.59, 7.51, 11.16], [1.8, 8.75, 12.19], [0.0, 6.25, 13.22], [1.79, 4.99, 14.24], [1.81, 7.51, 14.24], [3.6, 8.78, 15.27], [1.8, 6.22, 16.3], [7.09, 5.01, 17.33], [0.12, 7.48, 17.32], [1.89, 8.8, 18.29], [3.59, 1.25, 7.15], [5.39, 0.04, 8.2], [5.39, 2.46, 8.2], [7.19, 3.75, 9.0], [5.39, 1.25, 10.19], [7.19, 9.99, 11.16], [0.0, 2.51, 11.16], [5.39, 3.75, 12.19], [3.59, 1.25, 13.22], [5.4, 0.01, 14.26], [5.39, 2.49, 14.26], [7.18, 3.74, 15.31], [5.4, 1.29, 16.38], [3.68, -0.0, 17.33], [3.49, 2.5, 17.3], [5.28, 3.67, 18.26], [3.59, 6.25, 7.15], [5.39, 5.04, 8.2], [5.39, 7.46, 8.2], [7.19, 8.75, 9.0], [5.39, 6.25, 10.19], [7.19, 4.99, 11.16], [0.0, 7.51, 11.16], [5.39, 8.75, 12.19], [3.59, 6.25, 13.22], [5.39, 4.99, 14.24], [5.4, 7.5, 14.24], [0.01, 8.76, 15.3], [5.41, 6.29, 16.3], [3.65, 5.0, 17.21], [3.57, 7.5, 17.24], [5.43, 8.47, 18.26], [1.25, 9.84, 31.31], [2.27, 8.67, 29.05], [3.29, 7.49, 26.82], [1.08, 9.92, 24.6], [2.11, 8.75, 22.33], [0.43, 8.52, 20.13], [3.21, 1.66, 31.31], [4.23, 0.49, 29.05], [5.25, 9.31, 26.82], [3.02, 1.78, 24.61], [4.01, 0.64, 22.38], [2.47, 0.36, 20.02], [5.82, 0.75, 31.31], [6.84, 9.58, 29.05], [0.68, 8.4, 26.82], [5.64, 0.85, 24.59], [6.67, 9.68, 22.38], [5.05, 9.55, 20.24], [2.55, 4.39, 31.31], [3.57, 3.22, 29.05], [4.6, 2.04, 26.82], [2.39, 4.5, 24.59], [3.45, 3.32, 22.37], [1.87, 2.95, 20.26], [5.17, 3.48, 31.31], [6.19, 2.31, 29.05], [0.03, 1.13, 26.82], [5.01, 3.58, 24.57], [6.05, 2.37, 22.3], [4.47, 2.14, 19.97], [0.59, 2.57, 31.31], [1.61, 1.4, 29.05], [2.64, 0.22, 26.82], [0.41, 2.67, 24.59], [1.43, 1.45, 22.37], [7.07, 1.24, 19.75], [1.9, 7.11, 31.31], [2.92, 5.94, 29.05], [3.95, 4.76, 26.82], [1.72, 7.2, 24.56], [2.74, 6.02, 22.25], [1.18, 5.81, 19.87], [4.51, 6.2, 31.31], [5.53, 5.03, 29.05], [6.56, 3.85, 26.82], [4.33, 6.3, 24.55], [5.35, 5.16, 22.3], [3.8, 4.88, 19.94], [7.13, 5.3, 31.31], [0.96, 4.12, 29.05], [1.99, 2.95, 26.82], [6.94, 5.41, 24.58], [0.81, 4.23, 22.4], [6.51, 3.97, 20.21], [3.86, 8.93, 31.31], [4.88, 7.76, 29.05], [5.91, 6.58, 26.82], [3.69, 9.02, 24.58], [4.72, 7.84, 22.32], [3.16, 7.58, 19.98], [6.47, 8.02, 31.31], [0.31, 6.85, 29.05], [1.33, 5.67, 26.82], [6.3, 8.11, 24.58], [0.14, 6.91, 22.28], [5.74, 6.67, 19.88]], "largest_force_eV_per_A": 0.022}, "run_times": ["structure search with the learned potential PET-MAD and D3 (130 atoms): 167 s on 16 vCPUs (AMD EPYC).", "r²SCAN+rVV10 relaxation of a slab in our DFT code, 3 runs (64 to 130 atoms): 25 to 319 s each on 16 vCPUs (AMD EPYC).", "r²SCAN+rVV10 single point of a slab in our DFT code, 3 runs (64 to 130 atoms): 101 to 739 s each on 16 vCPUs (AMD EPYC)."]}